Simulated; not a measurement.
{"formula": "Ca5YPd6", "space_group": "Cmmm", "property": "plasma frequency and Fermi velocity", "method": {"name": "r²SCAN", "program": "The DFT code and BoltzTraP2 26.3.1", "known_error": "In our tests on 28 metals, its plasma frequencies missed the measured ones by 13% in the median and were mostly too high, most of all in the magnets Fe and FeSn, at 1.7 and 2.6 times the measured."}, "notes": ["BoltzTraP2 interpolated the bands from 2498 irreducible k-points. The sums over the Fermi surface are at 300 K, without spin–orbit coupling. The plasma frequency is Drude's, unscreened. All electrons are taken to have one mean free path λ, which isn't calculated. Correlations that make electrons heavier are left out."], "structure": {"cell": {"a": 4.949, "b": 14.85, "c": 7.03}, "sites": [["Ca", "2a", 0, 0, 0], ["Ca", "4i", 0, 0.3339, 0], ["Ca", "4j", 0, 0.3296, 0.5], ["Y", "2d", 0, 0, 0.5], ["Pd", "4l", 0, 0.5, 0.2669], ["Pd", "8n", 0, 0.1606, 0.2537]], "relaxed_in": "r²SCAN", "starting_structure": "a calculated one from the Alexandria database"}, "values": {"plasma_frequency_eV": 4.28, "rms_fermi_velocity_1e5_m_per_s": 7.81, "resistivity_times_mean_free_path_1e-16_ohm_m2": 22.7, "lowest_plasma_frequency_eV": 4.12, "highest_plasma_frequency_eV": 4.42, "resistivity_times_mean_free_path_along_best_axis_1e-16_ohm_m2": 21.5, "resistivity_times_mean_free_path_along_worst_axis_1e-16_ohm_m2": 23.8}, "ground_state": {"method": "r²SCAN", "program": "dft", "energy_above_hull_meV_per_atom": 1, "magnetic_order": "none"}, "notes_on_the_results": {"notes": ["The plasma frequency is 4.42 eV along a, 4.29 along b and 4.12 along c, with a root mean square of 4.28. On their own k-mesh, these sums have 0.25 states per eV and atom at the Fermi level.", "The resistivity times λ is 21.5 × 10⁻¹⁶ Ω m² along a, 23.0 along b and 23.8 along c, with a harmonic mean of 22.7."]}, "run_times": {"this_property": ["r²SCAN single point with band energies, 11 runs (12 atoms, 200 k-points): from 13 s (bands at 70 k-points) to 38 s (bands at 833 k-points) on 16 vCPUs, summing to 5.6 min.", "BoltzTraP2, band interpolation and Boltzmann transport, 5 runs (12 atoms, 6 bands): from 8 s (70 irreducible k-points) to 50 s (2,498 irreducible k-points) on 4 vCPUs (AMD EPYC), summing to 89 s.", "Together these used 96 vCPU-minutes."]}}